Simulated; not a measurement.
{"formula": "KLa2RuO6", "space_group": "P2_1/c", "property": "electric field gradients and quadrupole couplings", "method": {"name": "r²SCAN", "program": "dft", "known_error": "In our tests on 74 crystals, none a known magnet or with a U, 83 quadrupole couplings lay typically 10% from the measured ones, but small ones can be far off, and in four salts with nearly degenerate d orbitals Fe's Mössbauer splittings were mostly 1.6 to 3 times too large."}, "notes": ["The gradients are for atoms at rest. Vzz is the tensor's principal value of largest size. A coupling is the size of eQVzz/h, for the isotope's tabulated quadrupole moment Q (Stone, IAEA, INDC(NDS)-0833, 2021). A site's number counts its element's sites in the structure's order.", "The gradients are those of the magnetic state, whose order, uneven filling of the orbitals or slight distortion can give a site a gradient or an asymmetry that the structure's symmetry forbids. Where it makes a site's atoms differ, the largest is given. An NQR line leaves out the hyperfine field of that order, which would split it.", "The remaining notes are on the crystal's structure and ground state.", "r²SCAN can choose the wrong magnetic order, or give one to a crystal that really has none."], "caution": "Some of these results are doubtful; see the notes after them.", "values": {"sites": {"K": {"Vzz_1e21_V_per_m2": -3.38, "asymmetry": 0.2, "isotope": "39K", "quadrupole_coupling_size_MHz": 4.93, "highest_NQR_line_MHz": 2.48}, "La": {"Vzz_1e21_V_per_m2": -16.7, "asymmetry": 0.83, "Vzz_axis": "towards a neighbouring O", "isotope": "139La", "quadrupole_coupling_size_MHz": 83.3, "highest_NQR_line_MHz": 16.5}, "Ru": {"Vzz_1e21_V_per_m2": -3.54, "asymmetry": 0.36, "isotope": "101Ru", "quadrupole_coupling_size_MHz": 39.3, "highest_NQR_line_MHz": 11.5}, "O1": {"Vzz_1e21_V_per_m2": 4.74, "asymmetry": 0.57, "isotope": "17O", "quadrupole_coupling_size_MHz": 2.93, "highest_NQR_line_MHz": 0.833}, "O2": {"Vzz_1e21_V_per_m2": 6.1, "asymmetry": 0.4, "isotope": "17O", "quadrupole_coupling_size_MHz": 3.78, "highest_NQR_line_MHz": 1.1}, "O3": {"Vzz_1e21_V_per_m2": 5.93, "asymmetry": 0.14, "isotope": "17O", "quadrupole_coupling_size_MHz": 3.67, "highest_NQR_line_MHz": 1.1}}}, "structure": {"cell": {"a": 5.685, "b": 6.244, "c": 9.967, "beta": 123.04}, "sites": [["K", "2a", 0, 0, 0], ["La", "4e", 0.2165, 0.0551, 0.7345], ["Ru", "2d", 0.5, 0, 0.5], ["O", "4e", 0.1717, 0.1534, 0.4626], ["O", "4e", 0.2562, 0.746, 0.399], ["O", "4e", 0.4253, 0.0934, 0.2918]], "relaxed_in": "r²SCAN", "starting_structure": "a guess, made by putting other elements into a known structure and scaling its cell"}, "ground_state": {"method": "r²SCAN", "program": "dft", "energy_above_hull_meV_per_atom": 30, "magnetic_order": "antiferromagnetic"}, "notes_on_the_results": {"notes": ["Where the asymmetry is near 1, Vzz's sign and axis say little.", "The remaining notes are on the crystal's structure and ground state.", "The crystal's relaxation moved far from the starting structure.", "Without a U, the gap in r²SCAN of a compound with moments on an open d shell can be several times too narrow.", "The ground state leaves out spin–orbit coupling, which is strong on Ru, and can change or remove the moments, and with them the order and any gap."]}, "run_times": {"this_property": ["r²SCAN single point with electric field gradients (40 atoms, 72 k-points, spin-polarised): 98 s on 16 vCPUs (Intel Xeon)."]}}